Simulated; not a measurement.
{"formula": "CrN", "space_group": "P-6m2", "property": "magnetocrystalline anisotropy and orbital moments", "method": {"name": "r²SCAN with spin–orbit coupling, in the projected form, by second variation, summed by tetrahedra, without the spins' canting", "program": "dft", "known_error": "On 20 ferromagnetic metals in our tests, given their measured structures and orders, it had the measured easy direction for 16 and the anisotropy constant within a factor of two for 10, but another order can reverse its sign. r²SCAN has no unique form for spins that can tilt. On 60 random magnets with small cells, in the DFT code but with smearing, older PAW data and coarser k-meshes, the spin–orbit part in its multicollinear form, which we trust less, differed from the projected form's by a median of 21%, and had the other sign for 6."}, "notes": ["The anisotropy is for 0 K, and includes the dipolar energy. We haven't tested the orbital moments against measurements.", "The remaining notes are on the crystal's structure and ground state.", "r²SCAN can give a metal moments that are too large, or that the real one lacks, and can choose the wrong order."], "caution": "The crystal's structure or ground state is in some doubt; see the notes after the results.", "structure": {"cell": {"a": 2.745, "c": 2.6}, "sites": [["Cr", "1a", 0, 0, 0], ["N", "1d", "1/3", "2/3", 0.5]], "relaxed_in": "r²SCAN", "starting_structure": "a calculated one from the Alexandria database"}, "values": {"anisotropy_constant_MJ_per_m3": -2.18, "anisotropy_energy_meV_per_magnetic_atom": -0.23, "easy_plane_at_right_angles_to": "c", "direction_is_clear_of_the_k_point_error": true, "orbital_moments_μB": {"spins along c": {"Cr": -0.012}, "spins along [120]": {"Cr": -0.019}}}, "ground_state": {"method": "r²SCAN", "program": "dft", "energy_above_hull_meV_per_atom": 333, "magnetic_order": "antiferromagnetic"}, "notes_on_the_results": {"notes": ["In the calculated order, spins are opposed in all of the Cr–Cr pairs at 2.60 Å and in 2/3 at 2.75 Å. The real crystal's pattern can be another.", "Spin–orbit coupling is added to the collinear state by second variation. In r²SCAN the spin moments within atomic spheres are Cr ±1.80 μB.", "The spins lie in the plane at right angles to c. Along c they cost 0.231 meV per magnetic atom more, so K = −2.18 MJ/m³, to within about 0.02 from the k-points and how they are summed. The order has less symmetry than the crystal, and this is for the domain whose spins are reversed by the shortest step along [110] and kept by that along a.", "In meV per magnetic atom, the energy along [120] less that along c is made of −0.211 from spin–orbit coupling in second variation with smearing, −0.001 from removing the smearing and −0.019 from the dipolar fields between the atoms (without a sample's shape). Half the change in each element's spin–orbit energy is Cr −0.213, N +0.002. That splits what two elements cause together equally between them, and would add up to the first part if second order were exact.", "Orbital moments are means over a site's atoms, projected on orthogonalised (Löwdin) atomic orbitals, in second variation, and positive where parallel to the atom's spin.", "The dipolar part is summed over the spin density of the run without spin–orbit coupling. It leaves out each atom's field on itself, taking an atom to be all the points that lie nearest to it. With touching spheres as the atoms, it would be −0.024 meV per magnetic atom, in place of −0.019.", "In its projected form, r²SCAN sees the spin density only along the direction that is being tested, so a tilt of the spins away from that direction has no exchange field. Symmetry lets the spins cant when they lie along some of these directions. The projected form leaves out the energy of that canting, which can exceed the whole anisotropy, and reverse its sign.", "The finest k-mesh has 4,608 points. The directions' energies are summed on it by tetrahedra, which have no smearing but converge more slowly with the k-mesh. The density, the spin and orbital moments and the elements' shares have a Gaussian smearing of 0.1 eV. The PAW data and the cutoff, of 561 eV, are the defaults of the DFT code.", "The remaining notes are on the crystal's structure and ground state.", "The crystal lies 333 meV per atom above another structure of this formula, a measured one (COD 9016422) in space group Fm-3m.", "In its magnetic order, a distortion strains the crystal by up to 0.8% and shifts atoms by up to 0.05 Å, which is averaged out in the structure that is given."]}, "run_times": {"this_property": ["r²SCAN single point (8 atoms, 576 k-points, spin-polarised): 22 s on 4 vCPUs (Intel Xeon).", "NumPy and SciPy, dipolar sum over the spin density: 4 s on 4 vCPUs (Intel Xeon).", "r²SCAN single point with force-theorem magnetic anisotropy, continued from the converged state (8 atoms, 576 k-points, 4,608-point k-mesh for the non-self-consistent bands, spin-polarised): 4.1 min on 4 vCPUs (Intel Xeon).", "Together these used 18 vCPU-minutes."]}}